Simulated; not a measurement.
{"formula": "Ca3MgO4", "space_group": "Pmmm", "property": "Seebeck coefficient against doping and temperature", "of": {"carriers": "holes"}, "method": {"name": "Boltzmann equation at a constant relaxation time, on r²SCAN's bands with spin–orbit coupling", "program": "The DFT code and BoltzTraP2 26.3.1", "known_error": "In our only tests with gaps over 1 eV in r²SCAN, on three oxides and TiCoSb, whose gaps reach 2.2 eV, it fell short of all 14 measured coefficients, typically by a third."}, "notes": ["BoltzTraP2 interpolated the bands from 261 k-points that symmetry leaves distinct, and misses further points near the edges by about 1 meV.", "Each mass is that of one parabolic band with as many holes and the same conductivity or Seebeck coefficient.", "The values without an axis are for grains of all orientations side by side.", "While one sign of carrier conducts, the coefficient depends on how the relaxation time changes with energy, and not on its length. The second set of values has scattering in proportion to the density of states, which in doped crystals missed measurements by more, nearly always falling short, and sometimes had the wrong sign.", "Doping only moves the Fermi level in the static crystal's bands, which is crude at 10²¹ per cm³. Phonon drag and polarons are left out, and whether the crystal can be so doped or so heated isn't calculated.", "The remaining notes are on the crystal's structure and ground state.", "The gap in r²SCAN is typically 20 to 30% too narrow, by our tests."], "caution": "Some of these results are doubtful; see the notes after them.", "values": {"net_doping_per_cm3": [1e+18, 1e+19, 1e+20, 1e+21], "seebeck_coefficient_microvolt_per_K": {"300 K": [643, 446, 258, 106], "600 K": [754, 556, 360, 178], "900 K": [812, 613, 416, 226]}, "seebeck_coefficient_with_scattering_by_density_of_states_microvolt_per_K": {"300 K": [546, 351, 175, 61], "600 K": [671, 473, 280, 116], "900 K": [735, 537, 340, 158]}, "seebeck_coefficient_by_axis_microvolt_per_K": {"a": {"300 K": [637, 440, 252, 106], "600 K": [751, 553, 357, 178], "900 K": [808, 610, 412, 222]}, "b": {"300 K": [663, 466, 274, 109], "600 K": [764, 566, 369, 184], "900 K": [826, 628, 430, 240]}, "c": {"300 K": [637, 440, 252, 105], "600 K": [749, 551, 355, 175], "900 K": [804, 606, 409, 218]}}, "conductivity_over_relaxation_time_1e18_per_ohm_m_s": {"300 K": [0.017, 0.17, 1.7, 16], "600 K": [0.016, 0.16, 1.6, 15], "900 K": [0.014, 0.14, 1.4, 14]}, "conductivity_over_relaxation_time_by_axis_1e18_per_ohm_m_s": {"a": {"300 K": [0.019, 0.19, 1.9, 18], "600 K": [0.018, 0.18, 1.7, 17], "900 K": [0.016, 0.16, 1.6, 15]}, "b": {"300 K": [0.012, 0.12, 1.2, 13], "600 K": [0.012, 0.12, 1.2, 12], "900 K": [0.012, 0.12, 1.2, 12]}, "c": {"300 K": [0.019, 0.19, 1.9, 18], "600 K": [0.018, 0.18, 1.8, 17], "900 K": [0.016, 0.16, 1.6, 15]}}, "fermi_level_below_the_valence_band_top_eV": {"300 K": [-0.12, -0.06, 0.01, 0.11], "600 K": [-0.31, -0.19, -0.06, 0.08], "900 K": [-0.52, -0.34, -0.16, 0.04]}, "conductivity_mass_in_electron_masses": {"300 K": [1.7, 1.7, 1.7, 1.7], "600 K": [1.8, 1.8, 1.8, 1.8], "900 K": [2.0, 2.0, 2.0, 2.0]}, "seebeck_mass_in_electron_masses": {"300 K": [3.2, 3.2, 3.4, 3.9], "600 K": [3.8, 3.8, 3.8, 4.0], "900 K": [3.9, 3.9, 3.9, 4.0]}, "highest_power_factor_over_relaxation_time_1e10_W_per_m_K2_s": {"300 K": 18, "600 K": 49, "900 K": 71}, "doping_at_that_power_factor_per_cm3": {"300 K": 9e+20, "600 K": 1e+21, "900 K": 1e+21}, "seebeck_coefficient_at_that_power_factor_microvolt_per_K": {"300 K": 111, "600 K": 178, "900 K": 226}, "gap_of_these_bands_eV": 4.48}, "structure": {"cell": {"a": 3.284, "b": 4.7, "c": 6.607}, "sites": [["Ca", "1a", 0, 0, 0], ["Ca", "2t", 0.5, 0.5, 0.2577], ["Mg", "1c", 0, 0, 0.5], ["O", "1e", 0, 0.5, 0], ["O", "1g", 0, 0.5, 0.5], ["O", "2s", 0.5, 0, 0.2707]], "relaxed_in": "r²SCAN", "starting_structure": "a calculated one from the Open Quantum Materials Database"}, "ground_state": {"method": "r²SCAN", "program": "dft", "energy_above_hull_meV_per_atom": 85, "magnetic_order": "none"}, "notes_on_the_results": {"notes": ["The bands have a gap of 4.48 eV, against a gap of 4.49 eV without spin–orbit coupling.", "Within 0.3 eV of their top, the valence bands have maxima at Γ (one valley, shared by 2 bands) and at Γ (one valley, 0.05 eV lower).", "The highest power factor is sought among the dopings of 10¹⁷ to 10²¹ per cm³ that give the coefficient the carriers' own sign, and leave the Fermi level within 0.5 eV of the gap. At 600 and 900 K it is still rising at one of those limits."]}, "run_times": {"this_property": ["r²SCAN+SOC single point with band energies, 3 runs (8 atoms, 96 k-points): from 10 s (bands at 66 k-points) to 13 s (bands at 143 k-points) on 16 vCPUs (AMD EPYC), summing to 35 s.", "BoltzTraP2, band interpolation and Boltzmann transport (8 atoms, 11 bands, 261 irreducible k-points): 7 s on 4 vCPUs (Intel Xeon).", "BoltzTraP2, band interpolation and search for valleys (8 atoms, 11 bands, 261 irreducible k-points): 3 s on 4 vCPUs (Intel Xeon).", "Together these used 10 vCPU-minutes."]}}